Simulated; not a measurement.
{"formula": "CaCo2O4", "space_group": "Pnma", "property": "self-trapping of a carrier as a small polaron", "of": {"carrier": "electron"}, "method": {"name": "r²SCAN supercell at one k-point, searched from several distortions in PBEsol, with the carrier's self-interaction avoided by taking its energy from an orbital of the distorted, neutral cell and its forces from a run with a twentieth of it, and corrected for the cell's size", "program": "VASP 6.6.1, with our DFT code for the permittivities, and pydefect 0.10.1 for the correction", "known_error": "In 34 cases in oxides and halides, of which only three were free holes, it agreed with measurement on whether a carrier traps itself."}, "notes": ["The remaining notes are on the crystal's structure and ground state.", "A real form can lie above another if it is made at high pressure or temperature. DFT can also misrank two forms, as r²SCAN puts rutile above anatase, and hcp Co above bcc.", "The gap in r²SCAN is typically 20 to 30% too narrow, by our tests."], "values": {"trapping_energy_eV": null}, "structure": {"cell": {"a": 8.763, "b": 2.899, "c": 10.244}, "sites": [["Ca", "4c", 0.2385, 0.25, 0.1638], ["Co", "4c", 0.056, 0.25, 0.3883], ["Co", "4c", 0.0844, 0.25, 0.9024], ["O", "4c", 0.0804, 0.25, 0.5719], ["O", "4c", 0.3026, 0.25, 0.8453], ["O", "4c", 0.3862, 0.25, 0.5235], ["O", "4c", 0.4681, 0.25, 0.288]], "relaxed_in": "r²SCAN", "starting_structure": "a calculated one from the Materials Project"}, "ground_state": {"method": "r²SCAN", "program": "our DFT code", "energy_above_hull_meV_per_atom": 34, "magnetic_order": "none"}, "notes_on_the_results": {"notes": ["The supercell has 112 atoms, and its images lie 10.5 Å apart. In that cell, at one mean-value k-point, away from Γ, VASP relaxed three starting distortions with PBEsol, in which none gave a state that counts as trapped, and then the likeliest of them with r²SCAN. In r²SCAN, at that k-point, the undistorted cell's lowest empty orbital is 84% on Co and 14% on O, counting only what lies within spheres about the atoms, which would miss much of it if it is s-like. The electron's level is the energy of the lowest empty orbital of the distorted, neutral cell.", "Self-trapping energy: not settled, since an electron can make low-spin Co high-spin, which this method can't follow. In LiCoO₂, it binds one by only 0.3 eV, where HSE06 gives 1.35 (Hoang and Johannes, 2014).", "In the lowest state whose relaxation finished in r²SCAN, the electron costs 0.03 eV more than a free one at the conduction-band bottom, and its level lies 0.19 eV below that edge. These numbers, and the structure below, are only for information and may be wrong.", "40% of its orbital is on one Co, with 18% in all on two more Co nearby. The first Co's 6 bonds to O, of 1.89 to 1.96 Å, change by between −0.01 and +0.08 Å.", "These energies already include pydefect's correction for the cell's small size, mostly for the ions' polarisation beyond it. It lowers the electron's energy by 0.09 eV and deepens its level by 0.16 eV, but those parts depend on the supercell. The correction uses a high-frequency permittivity of 7.0 to 8.0 by axis, and a static permittivity of 11.4 to 11.6 by axis.", "The remaining notes are on the crystal's structure and ground state.", "The crystal lies 34 meV per atom above another structure of this formula, one from the Materials Project in space group Pmmn."]}, "run_times": {"this_property": ["Our DFT code, r²SCAN single point (28 atoms, 40 k-points): 13 s on 4 vCPUs (AMD EPYC).", "Our DFT code, r²SCAN DFPT Γ-point phonons, permittivity and Born charges with their ground state (28 atoms, 108 k-points, further k-points of its own for the field's response): 1.9 min on 16 vCPUs (AMD EPYC).", "pydefect, finite-size charge corrections, 3 runs: 3 to 7 s each on 4 vCPUs (AMD EPYC), summing to 14 s."]}}